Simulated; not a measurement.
{"formula": "SrLaMnRuO6", "space_group": "Pc", "property": "magnetic ground state among collinear orders", "method": {"name": "r²SCAN+U (U = 1.7 eV on Mn)", "program": "dft", "known_error": "On oxides and halides with a U in our tests, it told rightly whether a magnet has a net moment or is an antiferromagnet in 158 of 184, missed measured ordered moments by 0.3 μB on average, and gave an order to 10 of 11 that really have none. Its competing phases and elements may have used any of our builds. Put on one zero, their energies agreed within 0.13 meV per atom in nine of ten, but about one magnetic run in fifty ended in another state."}, "notes": ["The moments are spins alone, and a site's is that within a sphere whose radius is about 0.4 of its atom's shortest bond. That holds only a third to three quarters of a 4d or 5d ion's spin.", "A label such as O1 counts that element's sites, in the structure's order."], "caution": "Some of these results are doubtful; see the notes after them.", "values": {"magnetic_order": "ferrimagnetic", "kind_of_order_is_decided_in_this_method": true, "net_moment_μB_per_formula_unit": 2.0, "magnetisation_T": 0.18, "site_moments_μB": {"Mn": 4.01, "Ru": -1.41, "O1": -0.1, "O2": -0.09, "O3": -0.08, "O4": -0.09, "O5": -0.1, "O6": -0.08}, "list_of_orders": [{"order": "the ground state's order (spins opposed in all of the Mn–Ru pairs at 3.99 Å, all at 4.03 Å and none of the Ru–Ru pairs at 5.66 Å)", "energy_meV_per_magnetic_atom": -116}, {"order": "spins opposed in all of the Mn–Ru pairs at 3.99 Å, none at 4.03 Å and half of the Ru–Ru pairs at 5.66 Å", "energy_meV_per_magnetic_atom": -106}, {"order": "spins opposed in half of the Mn–Ru pairs at 3.99 Å, all at 4.03 Å and all of the Ru–Ru pairs at 5.66 Å", "energy_meV_per_magnetic_atom": -88}, {"order": "parallel spins (1.7 μB on Ru)", "energy_meV_per_magnetic_atom": 0}]}, "structure": {"cell": {"a": 5.606, "b": 5.678, "c": 9.703, "beta": 125.18}, "sites": [["Sr", "2a", 0, 0.2169, 0], ["La", "2a", 0.4856, 0.2944, 0.5011], ["Mn", "2a", 0.7441, 0.2431, 0.2506], ["Ru", "2a", 0.2433, 0.2474, 0.7494], ["O", "2a", 0.0055, 0.4575, 0.7849], ["O", "2a", 0.0916, 0.0359, 0.2912], ["O", "2a", 0.4114, 0.479, 0.2087], ["O", "2a", 0.4838, 0.0504, 0.7069], ["O", "2a", 0.5508, 0.2733, 0.99], ["O", "2a", 0.9175, 0.2344, 0.5079]], "relaxed_in": "r²SCAN+U (U = 1.7 eV on Mn)", "starting_structure": "a calculated one from the Materials Project"}, "ground_state": {"method": "r²SCAN+U", "program": "dft", "energy_above_hull_meV_per_atom": 0}, "notes_on_the_results": {"notes": ["By their coarse meshes of k-points, the list's energies can be several meV off.", "Spins are opposed in all of the Mn–Ru pairs at 3.95 Å and in all at 3.97 Å. The pairs that O bridges at over 140° are Mn–O–Ru at 3.95 to 4.03 Å (152 to 158°), all opposed.", "This is the lowest state found from 19 collinear starts. The list's distances and energies, per Mn or Ru atom, are from rougher runs with fewer k-points, on the structure relaxed from parallel spins. With the two compared states relaxed and with the full k-points, this state lies 125 meV per Mn or Ru atom below parallel spins. Started afresh on this state's own structure, with no atom moved, parallel spins lie 137 meV per Mn or Ru atom above it. The list leaves out further states, from −83 up. In the list, the state at 0 is a metal.", "The electrons with a U may settle in several states, and this is the lowest that a search found in this cell.", "The crystal has moments on Ru, which has no U, and in our tests on such compounds the gap in r²SCAN+U was typically a third of HSE06's.", "The ground state leaves out spin–orbit coupling, which is strong on Ru, and can change or remove the moments, and with them the order and any gap."]}}